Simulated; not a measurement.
{"series": "H2O*, on the clean faces of conductors", "what_changes": "the face", "about": "These values are gathered from the members' own records, and the series may have further members that aren't given here. A pair of members is compared in the methods that have both. The methods disagree on it if two put it in opposite orders, each by more than any stated margin, and it's otherwise too close to tell if one is within that margin. Signs are counted likewise. A percentage is null where the mean size is within the margin. Agreement between methods doesn't show that they're right.", "quantities": [{"quantity": "the energy of H2O(g) → H2O*, in eV", "methods_and_checks": ["Plane-wave PAW DFT. rev-vdW-DF2 made the structures and vibrations, from starts that learned potentials proposed, and r²SCAN+rVV10, optB88-vdW and RPBE are single points on those structures. optB88-vdW is close kin to rev-vdW-DF2, so their agreement shows little, and RPBE has no dispersion, so it binds large fragments too weakly. A star marks what is adsorbed. Each fragment is alone in its cell on a clean face, where a film that grows is crowded and rough. Energies are electronic, with no zero-point energy unless they say so. Against 9 binding energies of H, O and small molecules on Ru, Rh and Ir, derived from measurements, the mean absolute error was 0.33 eV (29% of the mean size) in rev-vdW-DF2, 0.49 (43%) in r²SCAN+rVV10, 0.33 (29%) in optB88-vdW and 0.29 (25%) in RPBE. In rev-vdW-DF2, all of them were too strong. RPBE's error is mostly that of NH₃ and two alkanes, which it binds too weakly or not at all. In rev-vdW-DF2, 7 differences between them of over 0.2 eV (0.61 on average) were 25% off, and 100% had the right sign. So rev-vdW-DF2 missed our pass mark (0.2 eV and 25%, with differences under 50% off and 85% right in sign). Trends between faces are barely tested. No measured case had a halogen, a precursor or a large ligand, or was on Mo or a compound."], "members": [{"member": "Al₃Sc(111)", "rev-vdW-DF2": -0.75, "r²SCAN+rVV10": -0.85, "optB88-vdW": -0.76, "RPBE": -0.41}, {"member": "Al₃Ta(110)", "rev-vdW-DF2": -0.55, "r²SCAN+rVV10": -0.64, "optB88-vdW": -0.55, "RPBE": -0.26}, {"member": "Al₃Ti(110)", "rev-vdW-DF2": -0.51, "r²SCAN+rVV10": -0.59, "optB88-vdW": -0.51, "RPBE": -0.22}, {"member": "C49-TiSi₂(021)", "rev-vdW-DF2": -0.4, "r²SCAN+rVV10": -0.45, "optB88-vdW": -0.39, "RPBE": 0.0}, {"member": "C54-TiSi₂(111)", "rev-vdW-DF2": -0.33, "r²SCAN+rVV10": -0.42, "optB88-vdW": -0.33, "RPBE": 0.05}, {"member": "C54-TiSi₂(131)", "rev-vdW-DF2": -1.12, "r²SCAN+rVV10": -1.25, "optB88-vdW": -1.13, "RPBE": -0.74}, {"member": "Co(0001)", "rev-vdW-DF2": -0.44, "r²SCAN+rVV10": -0.55, "optB88-vdW": -0.45, "RPBE": -0.05}, {"member": "CoAl(110)", "rev-vdW-DF2": -0.45, "r²SCAN+rVV10": -0.48, "optB88-vdW": -0.47, "RPBE": -0.12}, {"member": "CoSi(100)", "rev-vdW-DF2": -0.68, "r²SCAN+rVV10": -0.85, "optB88-vdW": -0.68, "RPBE": -0.3}, {"member": "CoSi₂(110)", "rev-vdW-DF2": -0.5, "r²SCAN+rVV10": -0.63, "optB88-vdW": -0.53, "RPBE": -0.19}, {"member": "CoSi₂(111)", "rev-vdW-DF2": -0.34, "r²SCAN+rVV10": -0.46, "optB88-vdW": -0.32, "RPBE": -0.02}, {"member": "CsCl-type RuSi(110)", "rev-vdW-DF2": -0.44, "r²SCAN+rVV10": -0.56, "optB88-vdW": -0.43, "RPBE": -0.06}, {"member": "Cu(111)", "rev-vdW-DF2": -0.31, "r²SCAN+rVV10": -0.44, "optB88-vdW": -0.32, "RPBE": 0.04}, {"member": "D0₂₃-ZrAl₃(110)", "rev-vdW-DF2": -0.59, "r²SCAN+rVV10": -0.68, "optB88-vdW": -0.58, "RPBE": -0.3}, {"member": "HfN(100)", "rev-vdW-DF2": -0.79, "r²SCAN+rVV10": -0.9, "optB88-vdW": -0.82, "RPBE": -0.36}, {"member": "HfSi(210)", "rev-vdW-DF2": -0.97, "r²SCAN+rVV10": -1.1, "optB88-vdW": -0.98, "RPBE": -0.6}, {"member": "Ir(100)", "rev-vdW-DF2": -0.56, "r²SCAN+rVV10": -0.72, "optB88-vdW": -0.56, "RPBE": -0.14}, {"member": "Ir(111)", "rev-vdW-DF2": -0.53, "r²SCAN+rVV10": -0.7, "optB88-vdW": -0.52, "RPBE": -0.08}, {"member": "Ir(211)", "rev-vdW-DF2": -0.72, "r²SCAN+rVV10": -0.9, "optB88-vdW": -0.71, "RPBE": -0.29}, {"member": "IrAl(110)", "rev-vdW-DF2": -0.6, "r²SCAN+rVV10": -0.69, "optB88-vdW": -0.62, "RPBE": -0.24}, {"member": "IrSi(011)", "rev-vdW-DF2": -0.73, "r²SCAN+rVV10": -0.92, "optB88-vdW": -0.68, "RPBE": -0.33}, {"member": "MnP-type RhSi(011)", "rev-vdW-DF2": -0.65, "r²SCAN+rVV10": -0.77, "optB88-vdW": -0.63, "RPBE": -0.27}, {"member": "Mo(110)", "rev-vdW-DF2": -0.68, "r²SCAN+rVV10": -0.79, "optB88-vdW": -0.69, "RPBE": -0.29}, {"member": "Mo(111)", "rev-vdW-DF2": -0.77, "r²SCAN+rVV10": -0.89, "optB88-vdW": -0.77, "RPBE": -0.41}, {"member": "Mo(321)", "rev-vdW-DF2": -0.85, "r²SCAN+rVV10": -0.98, "optB88-vdW": -0.85, "RPBE": -0.47}, {"member": "Mo₃Si(110)", "rev-vdW-DF2": -0.6, "r²SCAN+rVV10": -0.7, "optB88-vdW": -0.6, "RPBE": -0.2}, {"member": "Mo₅Si₃(110)", "rev-vdW-DF2": -0.46, "r²SCAN+rVV10": -0.55, "optB88-vdW": -0.47, "RPBE": -0.05}, {"member": "NbSi₂(10-12)", "rev-vdW-DF2": -0.47, "r²SCAN+rVV10": -0.55, "optB88-vdW": -0.47, "RPBE": -0.1}, {"member": "Ni(111)", "rev-vdW-DF2": -0.44, "r²SCAN+rVV10": -0.59, "optB88-vdW": -0.46, "RPBE": -0.05}, {"member": "NiAl(100)", "rev-vdW-DF2": -0.87, "r²SCAN+rVV10": -1.01, "optB88-vdW": -0.87, "RPBE": -0.51}, {"member": "NiAl(110)", "rev-vdW-DF2": -0.55, "r²SCAN+rVV10": -0.64, "optB88-vdW": -0.56, "RPBE": -0.2}, {"member": "NiSi(010)", "rev-vdW-DF2": -0.6, "r²SCAN+rVV10": -0.77, "optB88-vdW": -0.57, "RPBE": -0.15}, {"member": "NiSi(111)", "rev-vdW-DF2": -0.6, "r²SCAN+rVV10": -0.78, "optB88-vdW": -0.56, "RPBE": -0.21}, {"member": "NiSi₂(111)", "rev-vdW-DF2": -0.26, "r²SCAN+rVV10": -0.35, "optB88-vdW": -0.25, "RPBE": 0.05}, {"member": "Ni₂Al₃(10-11)", "rev-vdW-DF2": -0.74, "r²SCAN+rVV10": -0.85, "optB88-vdW": -0.74, "RPBE": -0.42}, {"member": "Pt(111)", "rev-vdW-DF2": -0.4, "r²SCAN+rVV10": -0.54, "optB88-vdW": -0.41, "RPBE": 0.01}, {"member": "PtSi(011)", "rev-vdW-DF2": -0.53, "r²SCAN+rVV10": -0.71, "optB88-vdW": -0.5, "RPBE": -0.16}, {"member": "Rh(100)", "rev-vdW-DF2": -0.52, "r²SCAN+rVV10": -0.65, "optB88-vdW": -0.53, "RPBE": -0.12}, {"member": "Rh(111)", "rev-vdW-DF2": -0.5, "r²SCAN+rVV10": -0.64, "optB88-vdW": -0.51, "RPBE": -0.08}, {"member": "Rh(211)", "rev-vdW-DF2": -0.65, "r²SCAN+rVV10": -0.8, "optB88-vdW": -0.65, "RPBE": -0.23}, {"member": "RhAl(110)", "rev-vdW-DF2": -0.53, "r²SCAN+rVV10": -0.6, "optB88-vdW": -0.55, "RPBE": -0.17}, {"member": "Ru(0001)", "rev-vdW-DF2": -0.61, "r²SCAN+rVV10": -0.74, "optB88-vdW": -0.61, "RPBE": -0.17}, {"member": "Ru(10-11)", "rev-vdW-DF2": -0.65, "r²SCAN+rVV10": -0.78, "optB88-vdW": -0.66, "RPBE": -0.26}, {"member": "Ru(10-15)", "rev-vdW-DF2": -0.84, "r²SCAN+rVV10": -1.0, "optB88-vdW": -0.83, "RPBE": -0.41}, {"member": "RuAl(100)", "rev-vdW-DF2": -0.6, "r²SCAN+rVV10": -0.69, "optB88-vdW": -0.6, "RPBE": -0.29}, {"member": "RuAl(110)", "rev-vdW-DF2": -0.54, "r²SCAN+rVV10": -0.66, "optB88-vdW": -0.53, "RPBE": -0.18}, {"member": "ScSi(010)", "rev-vdW-DF2": -0.85, "r²SCAN+rVV10": -0.93, "optB88-vdW": -0.87, "RPBE": -0.51}, {"member": "TaSi₂(10-12)", "rev-vdW-DF2": -0.43, "r²SCAN+rVV10": -0.53, "optB88-vdW": -0.43, "RPBE": -0.06}, {"member": "TiN(100)", "rev-vdW-DF2": -0.61, "r²SCAN+rVV10": -0.72, "optB88-vdW": -0.64, "RPBE": -0.19}, {"member": "Ti₅Si₃(0001)", "note": "It has no spin in r²SCAN+rVV10, which would make the slab a stronger magnet. Its energy includes rev-vdW-DF2's change with spin less the clean slab's, of -0.01 eV. It had the program's warning on its electronic state: unconfirmed state.", "rev-vdW-DF2": -0.91, "r²SCAN+rVV10": -1.03, "optB88-vdW": -0.9, "RPBE": -0.52}, {"member": "W(110)", "rev-vdW-DF2": -0.72, "r²SCAN+rVV10": -0.86, "optB88-vdW": -0.72, "RPBE": -0.33}, {"member": "hexagonal MoSi₂(10-11)", "rev-vdW-DF2": -0.41, "r²SCAN+rVV10": -0.52, "optB88-vdW": -0.38, "RPBE": -0.02}, {"member": "tetragonal MoSi₂(110)", "rev-vdW-DF2": -0.72, "r²SCAN+rVV10": -0.81, "optB88-vdW": -0.72, "RPBE": -0.31}, {"member": "tetragonal MoSi₂(112)", "rev-vdW-DF2": -0.44, "r²SCAN+rVV10": -0.56, "optB88-vdW": -0.42, "RPBE": -0.13}, {"member": "tetragonal WSi₂(112)", "rev-vdW-DF2": -0.45, "r²SCAN+rVV10": -0.59, "optB88-vdW": -0.42, "RPBE": -0.13}, {"member": "β-Mo₂N(001)", "rev-vdW-DF2": -0.82, "r²SCAN+rVV10": -0.92, "optB88-vdW": -0.83, "RPBE": -0.35}, {"member": "γ-TiAl(110)", "rev-vdW-DF2": -0.54, "r²SCAN+rVV10": -0.64, "optB88-vdW": -0.54, "RPBE": -0.27}, {"member": "δ-Ni₂Si(100)", "rev-vdW-DF2": -0.66, "r²SCAN+rVV10": -0.81, "optB88-vdW": -0.66, "RPBE": -0.33}, {"member": "ε-TaN(10-11)", "rev-vdW-DF2": -1.29, "r²SCAN+rVV10": -1.46, "optB88-vdW": -1.31, "RPBE": -0.82}, {"member": "η₂-CuAl(001)", "rev-vdW-DF2": -0.76, "r²SCAN+rVV10": -0.89, "optB88-vdW": -0.76, "RPBE": -0.42}, {"member": "θ-CuAl₂(001)", "rev-vdW-DF2": -0.6, "r²SCAN+rVV10": -0.69, "optB88-vdW": -0.6, "RPBE": -0.29}, {"member": "θ-CuAl₂(101)", "rev-vdW-DF2": -0.56, "r²SCAN+rVV10": -0.66, "optB88-vdW": -0.54, "RPBE": -0.23}], "agreement": {"margin": 0.05, "all methods but RPBE": {"on_each_member's_sign": {"agree": 62, "disagree": 0}, "on_each_pair's_order": {"agree": 1433, "disagree": 6, "too_close_to_tell": 452}}, "all methods": {"on_each_member's_sign": {"agree": 52, "disagree": 0, "too_close_to_tell": 10}, "on_each_pair's_order": {"agree": 1305, "disagree": 56, "too_close_to_tell": 530}}, "r²SCAN+rVV10 against rev-vdW-DF2": {"on_each_member's_sign": {"agree": 62, "disagree": 0}, "on_each_pair's_order": {"agree": 1479, "disagree": 0, "too_close_to_tell": 412}, "mean_difference": -0.12, "mean_absolute_difference_as_percent_of_the_mean_size": 19.6, "mean_absolute_difference_in_changes_between_members_as_percent_of_their_mean_size": 17.9}, "optB88-vdW against rev-vdW-DF2": {"on_each_member's_sign": {"agree": 62, "disagree": 0}, "on_each_pair's_order": {"agree": 1522, "disagree": 0, "too_close_to_tell": 369}, "mean_difference": 0.000645, "mean_absolute_difference_as_percent_of_the_mean_size": 1.9, "mean_absolute_difference_in_changes_between_members_as_percent_of_their_mean_size": 8.6}, "RPBE against rev-vdW-DF2": {"on_each_member's_sign": {"agree": 52, "disagree": 0, "too_close_to_tell": 10}, "on_each_pair's_order": {"agree": 1403, "disagree": 12, "too_close_to_tell": 476}, "mean_difference": 0.373, "mean_absolute_difference_as_percent_of_the_mean_size": 60.9, "mean_absolute_difference_in_changes_between_members_as_percent_of_their_mean_size": 25.7}}}]}